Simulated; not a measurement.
{"what": "The passage of one Ga atom through monolayer 1H-MoS₂ with a vacancy of one Mo and three of its S neighbours (cut from the upper face).", "series": ["Metals through monolayer 1H-MoS₂ with a vacancy of one Mo and three of its S neighbours (cut from the upper face) (the metal changes)", "Ga through openings in monolayer 1H-MoS₂ (the opening changes)"], "method": "Plane-wave PAW DFT in our DFT code, with a smooth cutoff about 450 eV, Gaussian smearing of 0.01 eV, a dipole correction and a search for lower electronic states at each minimum and top. Structures, and every value that names no other method, are from r²SCAN+rVV10 on Γ alone, at its own lattice constant. The values of HSE06+rVV10, rev-vdW-DF2, RPBE are single points at those structures, and not their own minima or saddles. HSE06's rVV10 has our DFT code's own fitted damping. RPBE has no dispersion. Each value under energies includes the change that r²SCAN+rVV10 gave on a Γ-centred 3×3 k-mesh. The periodic cell is neutral, with one guest, and the sheet free-standing, with no substrate, metal film or field. Energies are static, with no zero-point or thermal terms, and with collinear spin and no spin–orbit coupling.", "search": "The learned potential PET-MAD-S 1.6 proposed the structures: it dropped the atom on up to ten spots of each face (or of one, where they're alike) and put it at 16 random places in the sheet, all within 2.4 Å of the defect's middle, and relaxed 5 ways through, of which 2 had their minima relaxed in DFT. The minima and tops given here were then relaxed in r²SCAN+rVV10, with every atom free and the cell fixed, the tops by a climbing elastic band. The atom was also dropped into the widest channel, and straight over the potential's best landing, in r²SCAN+rVV10 itself. The path is the lowest over all those hops, which may be joined through copies by symmetry. Hops that looked far lower than the highest weren't climbed. No search was made for a path on which one of the sheet's atoms goes on in the guest's place, so a lower route may exist. Bands were split at their relaxed dips, which then count as stops.", "lab_check": "The barriers are unchecked, as we found no measured one for a metal's passage through a known opening. Against related measurements, mostly on supported sheets or bulk crystals, r²SCAN+rVV10 missed two of our marks. Taking a top under the free atom's energy plus 0.3 eV as passable, it gave 4 of 5 reported outcomes (3 of them inferred with DFT's help), but not the only one that was blocked, Au at bilayer silica. For K on graphene it gave a binding 46% (0.46 eV) stronger, and a height just over 7% lower, than those on graphite, against marks of 25% and 7%. It met our marks on 6 bond lengths in graphene's holes (1.2% off on average; 4 are EXAFS fits of N-doped carbon powders) and on adatoms' sites and magnetism (5 of 6 right, but not Co's site).", "known_errors": "The search can miss a lower path or minimum. A second one, with other random starts and twice the effort, moved 5 of 58 random cases' barriers by over 0.1 eV: one down by 0.4 eV (53%), and four up by 8 to 14%. Another learned potential led DFT to a barrier over 0.1 eV lower in 2 of 27 (by 4 to 5%), and to such a deeper minimum in 1 of 28 (by 7% of its binding). Cells about twice as large moved 10 barriers by 0.05 eV on average (1.5% of their mean, but 45% of the smallest), and their binding energies by up to 7%, though the cases that depend most on the k-mesh weren't among them. In 4 cases VASP, on the same structures, differed by up to 0.02 eV in the barrier (at most 8%) and up to 0.13 eV in the binding energy (29% of that one).", "definitions": "A minimum counts if the guest has pulled none of the sheet's atoms from its place and lies within 3.2 Å of the defect's axis, or else only where no other was found. A landing is the lowest such one that an atom dropped from that side relaxed into, which can lie within the sheet, or at which the proposed paths stopped at over 2.1 Å from the middle on that side, if the way from there has the same top. A barrier is the path's top over that landing, so it leaves out the energy to get away again afterwards. The binding energy is the free atom's and the empty sheet's, less that of the deepest minimum that counts, which needn't lie on the path. A height is over the sheet's middle plane, as that lies about the atom. The solid metal is α-Ga. Where the atom slides on from such a landing, over humps of under 0.1 eV, to a minimum that still lies over 0.2 Å on its side, that is the landing instead.", "empty_sheet": {"cell": "Mo26S51", "unstrained_lattice_constant_A": 3.172, "faces_are_alike": false, "widest_straight_channel_radius_to_the_nuclei_A": 1.73, "cell_moment_muB": {"r²SCAN+rVV10": 0.0, "HSE06+rVV10": 0.0, "rev-vdW-DF2": 0.0, "RPBE": 0.0}, "highest_filled_and_lowest_empty_level_from_the_upper_vacuum_eV": {"r²SCAN+rVV10": [-5.88, -4.88], "HSE06+rVV10": [-6.18, -4.74]}, "about": "This is the lowest form that was found from starts near the plain cut. One whose atoms have hopped to other sites could be lower.", "largest_move_as_the_opening_relaxed_A": 2.43, "rebuilt": "Its lowest form that was found, which is used here, has moved one S from a height of -1.6 to 0.8 Å."}, "free_atom_moment_muB": {"r²SCAN+rVV10": 1.0, "HSE06+rVV10": 1.0, "rev-vdW-DF2": 1.0, "RPBE": 1.0}, "outcome": "From below the atom can stop at a height of -2.7 Å, but a way that never rises more than 0.1 eV above that leads on to a minimum that is 0.44 eV lower, in r²SCAN+rVV10 on the coarser k-mesh. So that minimum is taken as the landing. On the way from below the atom meets a trap, out of which it has to climb about 0.9 eV in r²SCAN+rVV10, more than the barrier from that side. In r²SCAN+rVV10 the opening holds the atom 1.8 eV more tightly than the perfect sheet does, so getting away costs more than passing.", "energies": {"barrier_from_above_eV": {"r²SCAN+rVV10": 0.22, "HSE06+rVV10": 0.18, "rev-vdW-DF2": 0.21, "RPBE": 0.28}, "barrier_from_below_eV": {"r²SCAN+rVV10": 0.68, "HSE06+rVV10": 0.61, "rev-vdW-DF2": 0.32, "RPBE": 0.42}, "binding_energy_eV": {"r²SCAN+rVV10": 3.26, "HSE06+rVV10": 3.35, "rev-vdW-DF2": 2.82, "RPBE": 2.28}, "top_over_the_free_atom_eV": {"r²SCAN+rVV10": -2.38, "HSE06+rVV10": -2.57, "rev-vdW-DF2": -2.29, "RPBE": -1.68}, "top_over_the_deepest_minimum_eV": {"r²SCAN+rVV10": 0.88, "HSE06+rVV10": 0.78, "rev-vdW-DF2": 0.52, "RPBE": 0.6}, "deepest_minimum_over_the_solid_metal_eV": {"r²SCAN+rVV10": -0.23}, "top_over_the_solid_metal_eV": {"r²SCAN+rVV10": 0.65}, "deepest_minimum_over_an_adatom_on_the_perfect_sheet_eV": {"r²SCAN+rVV10": -1.84, "HSE06+rVV10": -1.85, "rev-vdW-DF2": -1.5, "RPBE": -1.53}, "top_over_an_adatom_on_the_perfect_sheet_eV": {"r²SCAN+rVV10": -0.96, "HSE06+rVV10": -1.06, "rev-vdW-DF2": -0.98, "RPBE": -0.93}}, "agreement": {"barrier_from_above": "The 4 functionals span 0.10 eV (45% of r²SCAN+rVV10's value), and agree on the sign.", "binding_energy": "The 4 functionals span 1.07 eV (33% of r²SCAN+rVV10's value), and agree on the sign.", "top_over_the_free_atom": "The 4 functionals span 0.89 eV (37% of r²SCAN+rVV10's value), and agree on the sign."}, "landing_from_above": {"height_A": 2.62, "nearest_neighbours_A": {"S": [2.69], "Mo": [2.99]}, "guest_hirshfeld_moment_muB": 0.05, "guest_bader_charge_e": 0.48, "largest_move_of_a_sheet_atom_A": 0.4, "cell_moment_muB": {"r²SCAN+rVV10": 1.0, "HSE06+rVV10": 1.0, "rev-vdW-DF2": 1.0, "RPBE": 1.0}, "highest_filled_and_lowest_empty_level_from_the_upper_vacuum_eV": {"r²SCAN+rVV10": [-5.43, -4.95], "HSE06+rVV10": [-5.77, -4.76]}}, "landing_from_below": {"height_A": -1.02, "nearest_neighbours_A": {"S": [2.28, 2.34, 2.38], "Mo": [2.61, 2.83]}, "guest_hirshfeld_moment_muB": 0.02, "guest_bader_charge_e": 0.74, "largest_move_of_a_sheet_atom_A": 0.59, "cell_moment_muB": {"r²SCAN+rVV10": 1.0, "HSE06+rVV10": 1.0, "rev-vdW-DF2": 1.0, "RPBE": 1.0}, "highest_filled_and_lowest_empty_level_from_the_upper_vacuum_eV": {"r²SCAN+rVV10": [-5.58, -5.22], "HSE06+rVV10": [-5.92, -5.05]}}, "deepest_minimum": {"height_A": -0.0, "nearest_neighbours_A": {"S": [2.3, 2.31, 2.31], "Mo": [2.65, 2.71]}, "guest_hirshfeld_moment_muB": 0.04, "guest_bader_charge_e": 0.73, "largest_move_of_a_sheet_atom_A": 0.56, "cell_moment_muB": {"r²SCAN+rVV10": 1.0, "HSE06+rVV10": 1.0, "rev-vdW-DF2": 1.0, "RPBE": 1.0}, "highest_filled_and_lowest_empty_level_from_the_upper_vacuum_eV": {"r²SCAN+rVV10": [-5.61, -5.22], "HSE06+rVV10": [-5.87, -5.16]}}, "top_of_the_path": {"height_A": 1.99, "nearest_neighbours_A": {"S": [2.75], "Mo": [2.9]}, "guest_hirshfeld_moment_muB": 0.18, "guest_bader_charge_e": 0.49, "largest_move_of_a_sheet_atom_A": 0.08, "cell_moment_muB": {"r²SCAN+rVV10": 1.0, "HSE06+rVV10": 1.0, "rev-vdW-DF2": 1.0, "RPBE": 1.0}, "highest_filled_and_lowest_empty_level_from_the_upper_vacuum_eV": {"r²SCAN+rVV10": [-5.4, -4.94], "HSE06+rVV10": [-5.73, -4.75]}, "energy_of_bending_the_sheet_alone_eV": 0.07}, "path": {"about": "From above to below, in r²SCAN+rVV10, without the finer mesh. Energies count from the landing from above, and the images' include the smearing's entropy.", "steps": [{"minimum_eV": 0.0, "height_A": 2.62, "nearest_neighbours_A": {"S": [2.69], "Mo": [2.99]}}, {"hop": "climbed", "top_eV": 0.21, "images_height_A": [2.62, 1.99, 1.35, 0.81, 0.27, -0.0], "images_eV": [0.0, 0.21, 0.16, -0.24, -0.53, -0.65], "images_cell_moment_muB": [1.0, 1.0, 1.0, 1.0, 1.0, 1.0]}, {"minimum_eV": -0.65, "height_A": -0.0, "nearest_neighbours_A": {"S": [2.3, 2.31, 2.31], "Mo": [2.65, 2.71]}}, {"hop": "climbed", "top_eV": -0.28, "images_height_A": [-0.0, -0.07, -0.47, -1.0, -1.02], "images_eV": [-0.65, -0.56, -0.28, -0.44, -0.44], "images_cell_moment_muB": [1.0, 1.0, 1.0, 1.0, 1.0]}, {"minimum_eV": -0.44, "height_A": -1.02, "nearest_neighbours_A": {"S": [2.28, 2.34, 2.38], "Mo": [2.61, 2.83]}}], "crosses_this_far_from_the_axis_A": 0.6}, "structures": {"about": "Cartesian positions in Å, from r²SCAN+rVV10, of the guest and of 24 of the sheet's atoms about its way.", "cell": [[14.276, 8.242, 0.0], [-14.276, 8.242, 0.0], [0.0, 0.0, 17.0]], "empty": ["Mo 3.17 0.05 -0.02", "S 4.70 -0.86 1.54", "S 4.72 -0.91 -1.57", "S -3.02 1.74 1.44", "S -3.20 1.85 -1.69", "S 1.18 -0.68 0.83", "Mo -1.60 2.76 -0.19", "S 0.07 1.60 -1.20", "S -1.56 4.50 1.46", "S -1.61 4.60 -1.66", "Mo 1.65 2.79 -0.08", "S 3.13 1.86 1.53", "S 3.20 1.80 -1.61", "Mo 0.01 5.46 -0.07", "S 1.57 4.56 1.51", "S 1.64 4.57 -1.62", "Mo 4.77 2.75 -0.03", "Mo -1.59 -2.82 -0.08", "S -0.04 -3.64 1.53", "S 0.04 -3.67 -1.61", "Mo 1.54 -2.77 -0.02", "S -4.68 -0.89 1.46", "Mo -3.19 0.00 -0.19", "S -1.35 -0.86 -1.20"], "landing_from_above": ["Ga 0.37 2.37 2.52", "Mo 3.18 -0.03 0.00", "S 4.72 -0.88 1.56", "S 4.73 -0.95 -1.57", "S -2.97 1.75 1.43", "S -3.16 1.83 -1.68", "S 1.20 -0.68 0.95", "Mo -1.53 2.77 -0.20", "S 0.05 1.76 -1.56", "S -1.54 4.51 1.46", "S -1.62 4.61 -1.67", "Mo 1.54 2.82 -0.20", "S 3.02 1.85 1.48", "S 3.17 1.73 -1.62", "Mo 0.00 5.50 -0.10", "S 1.53 4.56 1.47", "S 1.62 4.64 -1.67", "Mo 4.73 2.74 -0.05", "Mo -1.57 -2.81 -0.05", "S -0.04 -3.65 1.56", "S 0.04 -3.65 -1.59", "Mo 1.54 -2.76 0.01", "S -4.67 -0.90 1.48", "Mo -3.17 -0.01 -0.16", "S -1.25 -0.79 -1.04"], "landing_from_below": ["Ga 0.69 -0.15 -0.89", "Mo 3.16 0.02 -0.05", "S 4.68 -0.87 1.56", "S 4.73 -0.93 -1.57", "S -3.01 1.75 1.43", "S -3.21 1.85 -1.68", "S 1.25 -0.74 1.35", "Mo -1.58 2.76 -0.20", "S 0.04 1.87 -1.72", "S -1.53 4.48 1.45", "S -1.61 4.60 -1.67", "Mo 1.62 2.76 -0.15", "S 3.10 1.85 1.49", "S 3.23 1.81 -1.64", "Mo 0.01 5.46 -0.09", "S 1.56 4.51 1.47", "S 1.64 4.58 -1.66", "Mo 4.77 2.75 -0.04", "Mo -1.58 -2.82 -0.09", "S -0.04 -3.64 1.52", "S 0.06 -3.67 -1.61", "Mo 1.55 -2.72 -0.04", "S -4.67 -0.90 1.49", "Mo -3.18 0.00 -0.16", "S -1.45 -0.91 -1.40"], "deepest_minimum": ["Ga -0.47 0.33 -0.05", "Mo 3.15 0.04 -0.02", "S 4.69 -0.86 1.54", "S 4.71 -0.91 -1.58", "S -3.07 1.78 1.47", "S -3.19 1.84 -1.64", "S 1.23 -0.72 1.11", "Mo -1.56 2.75 -0.14", "S 0.10 1.84 -1.70", "S -1.54 4.49 1.49", "S -1.59 4.58 -1.65", "Mo 1.61 2.78 -0.11", "S 3.10 1.87 1.51", "S 3.20 1.80 -1.61", "Mo 0.01 5.46 -0.06", "S 1.55 4.54 1.51", "S 1.63 4.59 -1.63", "Mo 4.77 2.75 -0.03", "Mo -1.59 -2.80 -0.09", "S -0.06 -3.64 1.52", "S 0.04 -3.68 -1.61", "Mo 1.54 -2.77 -0.02", "S -4.65 -0.91 1.49", "Mo -3.15 -0.01 -0.13", "S -1.50 -0.99 -1.64"], "top_of_the_path": ["Ga 0.21 1.58 2.11", "Mo 3.18 0.04 0.02", "S 4.72 -0.87 1.56", "S 4.72 -0.91 -1.55", "S -3.00 1.71 1.43", "S -3.21 1.84 -1.72", "S 1.17 -0.66 0.85", "Mo -1.60 2.74 -0.23", "S 0.07 1.64 -1.27", "S -1.57 4.48 1.44", "S -1.61 4.61 -1.66", "Mo 1.69 2.81 -0.06", "S 3.16 1.87 1.56", "S 3.21 1.79 -1.60", "Mo 0.01 5.47 -0.06", "S 1.58 4.58 1.53", "S 1.61 4.60 -1.63", "Mo 4.79 2.74 -0.03", "Mo -1.60 -2.82 -0.09", "S -0.06 -3.64 1.54", "S 0.03 -3.67 -1.61", "Mo 1.52 -2.76 -0.01", "S -4.68 -0.90 1.44", "Mo -3.20 -0.01 -0.22", "S -1.35 -0.85 -1.20"]}, "run_times": ["relaxation with r²SCAN+rVV10 in our DFT code (3 atoms): 6 s on 8 vCPUs (AMD EPYC).", "starting structures, relaxed by the learned potential PET-MAD-S 1.6 (77 atoms): 66 s on 4 vCPUs (AMD EPYC).", "r²SCAN+rVV10 relaxations in our DFT code, with searches for lower electronic states, 34 runs (77 to 78 atoms): 94 to 691 s each on 16 vCPUs (AMD EPYC, Intel Xeon).", "a search for resting places and paths, by the learned potential PET-MAD-S 1.6 (78 atoms): 496 s on 8 vCPUs (Intel Xeon).", "r²SCAN+rVV10 climbing elastic band in our DFT code, with a search for lower electronic states at its top, 4 runs (78 atoms): 629 to 1,909 s each on 16 vCPUs (AMD EPYC, Intel Xeon).", "single points in our DFT code, with searches for lower electronic states, by r²SCAN+rVV10, rev-vdW-DF2, RPBE, 6 runs (1 to 78 atoms): 396 to 1,665 s each on 16 vCPUs (AMD EPYC, Intel Xeon).", "HSE06+rVV10 single point in our DFT code, started from r²SCAN+rVV10's, with searches for lower electronic states, 4 runs (78 atoms): 59 to 113 s each on one H100.", "single points in our DFT code, with searches for lower electronic states, by r²SCAN+rVV10 (77 atoms): 177 s on 16 vCPUs (AMD EPYC).", "HSE06+rVV10 single point in our DFT code, started from r²SCAN+rVV10's, with searches for lower electronic states, 2 runs (1 to 77 atoms): 32 to 110 s each on one H200.", "r²SCAN+rVV10 relaxation of the solid metal in our DFT code (4 atoms): 25 s on 8 vCPUs (AMD EPYC)."]}